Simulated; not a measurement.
{"formula": "Na5LiCl6", "space_group": "C2/m", "property": "effective masses", "method": {"name": "r²SCAN without spin–orbit coupling or phonons, as the bare bands' conductivity masses, averaged over each edge's carriers at 300 K", "program": "The DFT code and BoltzTraP2 26.3.1", "known_error": "In our tests against HSE06 with spin–orbit coupling, r²SCAN's mean masses were 8% off for the electrons of 12 semiconductors and 13% off for the holes of nine, which were mostly too light."}, "notes": ["A carrier's mass is the harmonic mean over directions.", "The distance to the next band is the least at one k-point, among the states within 0.1 eV of the edge.", "The remaining notes are on the crystal's structure and ground state.", "The gap of a halide in r²SCAN is typically 25 to 35% too narrow, by our tests."], "structure": {"cell": {"a": 6.779, "b": 11.748, "c": 6.774, "beta": 109.46}, "sites": [["Na", "2a", 0, 0, 0], ["Na", "4g", 0, 0.3323, 0], ["Na", "4h", 0, 0.1665, 0.5], ["Li", "2d", 0, 0.5, 0.5], ["Cl", "4i", 0.2597, 0, 0.7406], ["Cl", "8j", 0.2429, 0.3386, 0.7446]], "relaxed_in": "r²SCAN", "starting_structure": "a calculated one from the Alexandria database"}, "values": {"electron_mass_mₑ": 0.42, "electron_density_of_states_mass_mₑ": 0.42, "effective_density_of_conduction_states_at_300_K_per_cm3": 6.8e+18, "conduction_bottom_at": "Γ", "distance_to_the_next_conduction_band_eV": 1.67, "hole_mass_mₑ": 3.0, "hole_masses_by_direction_mₑ": {"at 13° from [101]": 2.7, "at 13° from [10−1]": 3.0, "along b": 3.3}, "hole_density_of_states_mass_mₑ": 6.5, "effective_density_of_valence_states_at_300_K_per_cm3": 4.2e+20, "valence_top_at": "Γ", "distance_to_the_next_valence_band_eV": 0.0}, "ground_state": {"method": "r²SCAN", "program": "dft", "energy_above_hull_meV_per_atom": 10, "magnetic_order": "none"}, "run_times": {"this_property": ["r²SCAN single point with band energies, 5 runs (12 atoms, 36 k-points): from 6 s (bands at 68 k-points) to 13 s (bands at 320 k-points) on 16 vCPUs (Intel Xeon), summing to 47 s.", "BoltzTraP2, band interpolation and Boltzmann transport (12 atoms, 9 bands, 594 irreducible k-points): 8 s on 4 vCPUs (AMD EPYC).", "Together these used 13 vCPU-minutes."]}}